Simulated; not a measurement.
{"formula": "SrB2S4", "space_group": "Cccm", "property": "lattice thermal conductivity", "of": {"temperature_K": 300}, "method": {"name": "the phonons' Boltzmann equation with three-phonon, four-phonon and isotope scattering, and wave-like tunnelling between branches, on forces from r²SCAN", "program": "The DFT code, phono3py 4.13 and FourPhonon 1.3, with our own scripts for the force constants", "known_error": "In our test of r²SCAN near 300 K on 44 crystals that are bonded in three dimensions, it lay typically 13% above single crystals' measured values and 50% above polycrystals', and one in ten was off by a factor of 2."}, "notes": ["The crystal is taken as perfectly ordered, and any mixing of its elements on one kind of site, as in a solid solution, would usually lower the conductivity, and greatly if their masses differ widely.", "The conductivity is a mean over directions, for the perfect lattice as it is at 0 K, whether or not that survives to this temperature.", "The force constants were fitted to the forces in 100 randomly displaced supercells, with Born charges found by perturbation theory with r²SCAN.", "The strongest bonds set the cubic forces' share, which says little of a loosely held atom.", "The carriers' medians are weighted by the heat that each mode carries, and that of the free path needn't be the product of the other two. These medians follow whichever modes still carry the heat, so more scattering can raise them.", "The carriers' speed along a direction is only its part that way, and the figures that name no direction are of the mean.", "Branches are counted from the lowest at each wavevector.", "The phonons' mesh has 550 wavevectors, and a listed mode's share of the heat is that of all its equivalent wavevectors together. The modes nearest Γ also stand for the longer waves that the mesh misses, so their shares, and those of the lowest frequencies, depend on the mesh.", "Tunnelling between branches is in the conductivity, and is left out of the shares of the heat and of the medians.", "The grains' walls are taken to scatter every phonon. The values by axis within one grain include tunnelling.", "An element's sites are numbered in the order in which the structure lists them.", "Wavevectors q are in the reciprocal axes of the conventional cell.", "The remaining notes are on the crystal's structure and ground state.", "The gap in r²SCAN is typically 20 to 30% too narrow, by our tests."], "values": {"conductivity_W_per_m_K": 8.7, "conductivity_by_axis_W_per_m_K": {"a": 18, "b": 4.1, "c": 3.9}, "isotopically_pure_conductivity_W_per_m_K": 9.0, "conductivity_in_100_nm_grains_W_per_m_K": 6.2, "conductivity_by_axis_within_one_100_nm_grain_W_per_m_K": {"a": 14, "b": 2.7, "c": 2.3}, "frequency_below_which_heat_is_carried_in_100_nm_grains_cm-1": {"50%": 154, "90%": 289}, "percent_of_heat_by_the_lowest_three_branches_in_100_nm_grains": 25, "lattice_thermal_diffusivity_mm2_per_s": 5.3, "isochoric_heat_capacity_MJ_per_m3_K": 1.64, "heat_carriers": {"median_free_path_nm": 25, "median_speed_km_per_s": 3.4, "median_lifetime_ps": 5.9, "percent_of_heat_capacity_that_carries_half_the_heat": 3.0}, "heat_carriers_along_the_best_direction": {"median_speed_km_per_s": 4.4, "median_lifetime_ps": 4.8, "percent_of_heat_capacity_that_carries_half_the_heat": 2.8}, "heat_carriers_along_the_worst_direction": {"median_speed_km_per_s": 2.2, "median_lifetime_ps": 16, "percent_of_heat_capacity_that_carries_half_the_heat": 0.32}, "frequency_below_which_heat_is_carried_cm-1": {"50%": 115, "90%": 278}, "percent_of_heat_by_frequency_cm-1": {"0 to 50": 26, "50 to 100": 19, "100 to 150": 13, "150 to 200": 16, "200 to 250": 12, "250 to 300": 9, "300 to 350": 3, "over 350": 3}, "percent_of_heat_by_branch": {"1": 13, "2": 12, "3": 13, "4": 3, "5": 3, "6": 2, "7 to 42": 53}, "modes_that_carry_the_most_heat": [{"branch": 3, "at": "q = (1/11, 0, 0)", "equivalent_wavevectors": 2, "frequency_cm-1": 43, "speed_km_per_s": 6.6, "lifetime_ps": 56, "percent_of_heat": 2.7}, {"branch": 3, "at": "q = (1/11, 0, 1/5)", "equivalent_wavevectors": 4, "frequency_cm-1": 47, "speed_km_per_s": 5.5, "lifetime_ps": 34, "percent_of_heat": 2.1}, {"branch": 1, "at": "q = (1/11, 0, 0)", "equivalent_wavevectors": 2, "frequency_cm-1": 16, "speed_km_per_s": 2.6, "lifetime_ps": 240, "percent_of_heat": 1.8}, {"branch": 3, "at": "q = (0, 0, 1/5)", "equivalent_wavevectors": 2, "frequency_cm-1": 32, "speed_km_per_s": 4.9, "lifetime_ps": 48, "percent_of_heat": 1.5}, {"branch": 3, "at": "q = (0, 1/5, 0)", "equivalent_wavevectors": 2, "frequency_cm-1": 33, "speed_km_per_s": 5.0, "lifetime_ps": 46, "percent_of_heat": 1.4}, {"branch": 3, "at": "q = (1/11, 1/5, 0)", "equivalent_wavevectors": 4, "frequency_cm-1": 51, "speed_km_per_s": 5.8, "lifetime_ps": 19, "percent_of_heat": 1.3}, {"branch": 1, "at": "q = (0, 0, 1/5)", "equivalent_wavevectors": 2, "frequency_cm-1": 17, "speed_km_per_s": 2.5, "lifetime_ps": 160, "percent_of_heat": 1.3}, {"branch": 2, "at": "q = (1/11, 0, 1/5)", "equivalent_wavevectors": 4, "frequency_cm-1": 32, "speed_km_per_s": 3.7, "lifetime_ps": 44, "percent_of_heat": 1.2}], "heat_capacity_weighted_anharmonic_linewidth_percent_of_frequency": 1.3, "cubic_forces_at_classical_thermal_displacements_percent_of_harmonic": 16, "four_phonon_percent_of_heat_carrying_phonons_scattering": 6, "tunnelling_percent_of_conductivity": 2}, "structure": {"cell": {"a": 5.201, "b": 10.26, "c": 10.288}, "sites": [["Sr", "4a", 0, 0, 0.25], ["B", "8l", 0.0002, 0.2534, 0], ["S", "8k", 0.25, 0.25, 0.1395], ["S", "8l", 0.2457, 0.8897, 0]], "relaxed_in": "r²SCAN", "starting_structure": "a calculated one from the Alexandria database"}, "ground_state": {"method": "r²SCAN", "program": "dft", "energy_above_hull_meV_per_atom": 0, "magnetic_order": "none"}, "notes_on_the_results": {"notes": ["The conductivity would be 7% higher without four-phonon scattering, and 2% lower in the relaxation-time approximation.", "Our own correction for the longest sound waves, which phono3py's mesh samples poorly, gives 8% of the conductivity.", "By the fitted force constants, the lowest optical mode at Γ is 54 cm⁻¹, moving the atoms mostly along a, with 87% of its kinetic energy on Sr and 13% on S; and the lowest mode of the waves that double the cell, at q = (0, 0, 1/2), is 39 cm⁻¹, moving the atoms mostly along a, with 54% of its kinetic energy on Sr and 40% on S (21% on S2 and 20% on S1). Under 40 cm⁻¹ the fit can be off by tens of cm⁻¹, and can hide a weak instability. A mode can be low because its atoms are heavy, so these shares needn't show which atom is held most loosely.", "A separate calculation of its harmonic spectrum, by frozen waves, found no imaginary mode at its own wavevectors."]}, "run_times": {"this_property": ["Drawing of randomly displaced supercells: 2 s on 4 vCPUs (AMD EPYC).", "r²SCAN single point, 104 runs: from 7 s (42 atoms, 2×2×2 k-mesh) to 30 s (70 atoms, 2×2×2 k-mesh) on 16 vCPUs (Intel Xeon), summing to 25 min.", "r²SCAN DFPT permittivity and Born charges with their ground state (14 atoms, 75 k-points, further k-points of its own for the field's response): 18 s on 16 vCPUs (Intel Xeon).", "phono3py and FourPhonon, phonon Boltzmann transport with three-phonon scattering and randomly sampled four-phonon processes, after a fit of force constants to given forces (14 atoms, 550 three-phonon q-points): 7.5 min on 16 vCPUs (AMD EPYC).", "Together these used 8.6 vCPU-hours."]}}